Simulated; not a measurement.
{"kind": "a ferroelectric domain wall in a random alloy", "material": "Al₀.₅₀₀Zn₀.₂₅₀Ti₀.₂₅₀N", "phase": "wurtzite (P6₃mc), whose non-polar parent has flat hexagonal layers. That phase is assumed, and needn't be the stable one, nor switch in practice", "condition": "on its own relaxed lattice", "wall": "180° wall on (10-10), the zigzag inversion boundary IDB*", "method": "Plane-wave PAW DFT at 0 K, with no applied field and no zero-point energy, in the DFT code, whose builds are named with the runs below. The main method is r²SCAN+rVV10, on whose forces the structures were relaxed. The periodic cell has 216 sites and two walls, and is 25 Å long. It holds one random arrangement (number 1), with the guests spread evenly over the planes, and its lattice is the single domain's, relaxed in the host's shape. The wall's energy is the mean of four walls, from two cells in which the domains have changed places, so that the alloy's local preference for either domain cancels. One wall was then put at four places, 2.8 Å apart, which climbing elastic bands join, with the wall held flat, so that all the rows of atoms in one plane reverse together. A wall that moves row by row meets lower barriers. The learned potential PET-MAD proposed starts and steps. It relaxed 6 shaken copies of each single domain, 11 of each place of the wall and several starting paths for each band, and DFT tried the lowest. A copy of a single domain in which a row had reversed wasn't counted, though in a rich alloy one can be lower. The values in r²SCAN, PBEsol, LDA and HSE06 are single points on the main method's structures, stretched as each one's lattice of the pure host is, which tend to agree better than separate relaxations would. In a rich alloy the pure host's stretch leaves the other methods under stress. The DFT code's energies are on a shifted 2×2×1 k-mesh, at a cutoff of 540 eV (510 in HSE06). Its search for lower electronic states was on for each of those points, which were closed shells, without spin.", "numerical_checks": "One arrangement in a small cell is only a sample. Along one series of AlScN the wall's energy strayed from a smooth trend by up to about 20%. Barriers hold only for the cell that is named, since in AlN eight lone defects' effects on one changed by 100% of their mean size, on average, in a cell of twice the area.", "series": ["The 180° wall on (10-10), the zigzag inversion boundary IDB*, in AlN alloyed with Zn and Ti in the ratio 1:1, in arrangement 1, changing the share of its Al that is replaced", "The 180° wall on (10-10), the zigzag inversion boundary IDB*, in AlN with about 50% of its Al replaced, in arrangement 1, changing the guests"], "lab_check": "No measured barrier or binding energy was found, nor any directly measured wall energy, so those are unchecked. The main method met five of six marks on walls' structure and gap, which were set beforehand. At GaN's (10-10) wall one domain's Ga layers lie 7.5 pm along c from the other's N layers, against a measured 8 ± 1 (7% less), and the wall expands by 4.7 pm, against 0 ± 4, which is the miss (1.7% of the planes' spacing; Labat et al., doi:10.1021/acsnano.5b03857). That plane is lower than (11-20), as is seen. The gap there is unchanged within 0.4%, where luminescence suggests a fall of 0.55% (arXiv:1607.04036). That met its mark only barely, so small changes of a gap shouldn't be trusted. In GaN with 31% Sc, the steps between facing columns are 2% larger for the metals, and 15% smaller for N, than those imaged in a film that its authors modelled at that share (arXiv:2312.08645).", "wall_energy_mJ_per_m2": {"r²SCAN+rVV10": 188, "r²SCAN": 178, "PBEsol": 175, "LDA": 186, "HSE06": 171}, "mean_barrier_of_the_three_steps_in_both_directions_mJ_per_m2": {"r²SCAN+rVV10": 308, "r²SCAN": 307, "PBEsol": 273, "LDA": 284, "HSE06": 305}, "agreement": "The methods agree on the sign of the wall's energy, and span 9% of the largest value. The methods agree on the sign of the mean barrier to one step of the wall, and span 11% of the largest value.", "frame": "The wall lies in the xy plane, with the domain A above it and B below, and a step moves it upwards, so that B grows. From the non-polar parent, A's cations are shifted against its anions towards +x, and B's towards −x, and at a 90° wall both towards +z as well. A row is a line of atoms along x.", "steps": [{"band": 1, "cations_in_the_rows_that_reverse": {"Zn": 4, "Al": 7, "Ti": 3}, "barrier_upwards_and_downwards_eV": {"r²SCAN+rVV10": [1.801, 1.869], "r²SCAN": [1.807, 1.866], "PBEsol": [1.589, 1.651], "LDA": [1.617, 1.691], "HSE06": [1.82, 1.851]}}, {"band": 2, "cations_in_the_rows_that_reverse": {"Al": 6, "Zn": 3, "Ti": 3}, "barrier_upwards_and_downwards_eV": {"r²SCAN+rVV10": [2.047, 1.868], "r²SCAN": [2.051, 1.874], "PBEsol": [1.872, 1.678], "LDA": [1.916, 1.722], "HSE06": [2.032, 1.864]}}, {"band": 3, "cations_in_the_rows_that_reverse": {"Al": 6, "Zn": 3, "Ti": 3}, "barrier_upwards_and_downwards_eV": {"r²SCAN+rVV10": [1.54, 2.008], "r²SCAN": [1.533, 2.002], "PBEsol": [1.329, 1.796], "LDA": [1.378, 1.844], "HSE06": [1.478, 1.97]}}], "in_r²SCAN+rVV10": {"lattice_Å": {"a": 3.194, "c": 5.042}, "shift_between_the_domains_as_a_share_of_the_pure_host's": 0.978, "wall's_area_in_the_cell_Å2": 96.6, "pure_host's_wall_energy_mJ_per_m2": 257, "bonds_and_charges": {"about": "An ion's neighbours are the counter-ions within 1.27 times the mean of its three shortest bonds.", "in_a_single_domain": {"Al": {"ions_by_number_of_neighbours": {"4": 54}, "shortest_mean_longest_bond_Å": [1.789, 1.896, 1.991], "least_and_most_Bader_charge": [2.49, 2.5]}, "N": {"least_and_most_Bader_charge": [-2.49, -1.49]}, "Zn": {"ions_by_number_of_neighbours": {"4": 27}, "shortest_mean_longest_bond_Å": [1.917, 2.032, 2.2], "least_and_most_Bader_charge": [1.1, 1.13]}, "Ti": {"ions_by_number_of_neighbours": {"4": 27}, "shortest_mean_longest_bond_Å": [1.79, 1.929, 2.036], "least_and_most_Bader_charge": [2.01, 2.06]}}, "within_2.9_Å_of_the_walls": {"Al": {"ions_by_number_of_neighbours": {"4": 24}, "shortest_mean_longest_bond_Å": [1.782, 1.893, 1.99], "least_and_most_Bader_charge": [2.49, 2.5]}, "N": {"least_and_most_Bader_charge": [-2.48, -1.54]}, "Zn": {"ions_by_number_of_neighbours": {"3": 1, "4": 11}, "shortest_mean_longest_bond_Å": [1.898, 2.027, 2.221], "least_and_most_Bader_charge": [1.06, 1.13]}, "Ti": {"ions_by_number_of_neighbours": {"4": 11, "5": 1}, "shortest_mean_longest_bond_Å": [1.818, 1.935, 2.185], "least_and_most_Bader_charge": [2.02, 2.08]}}}}, "gap_on_the_k-mesh,_which_misses_Γ,_in_a_single_domain_and_with_the_walls_eV": {"r²SCAN+rVV10": [1.46, 1.22], "HSE06": [2.37, 2.14]}, "structure_in_r²SCAN+rVV10": {"about": "The atoms within 2.9 Å of the plane where the domains were joined, in Å.", "cell": [[10.083, 0.0, 0.0], [0.0, 9.583, 0.0], [0.0, 1.564, 25.003]], "atoms": ["Zn -0.280 6.351 -1.886", "N 2.865 6.491 -1.820", "Al -0.274 -0.045 -1.882", "N 2.641 -0.070 -1.871", "Ti -0.308 3.226 -1.856", "N 2.812 3.131 -1.915", "Al 4.699 6.341 -1.848", "N 7.692 6.343 -1.880", "Zn 4.658 0.009 -1.827", "N 7.861 0.022 -1.843", "Al 4.696 3.188 -1.787", "N 7.791 3.178 -1.884", "Al 2.113 7.933 -0.991", "N 0.169 8.043 -0.870", "Ti 2.217 1.564 -0.963", "N 0.280 1.562 -1.073", "Zn 2.263 4.835 -0.944", "N 0.049 4.694 -0.845", "Ti 7.394 7.935 -0.968", "N 5.430 7.884 -0.933", "Al 7.202 1.606 -0.926", "N 5.352 1.652 -1.040", "Al 7.230 4.745 -0.982", "N 5.308 4.773 -0.972", "Al 0.334 7.963 0.980", "N 2.309 7.941 0.946", "Zn 0.239 1.613 1.017", "N 2.357 1.520 0.931", "Al 0.378 4.745 0.999", "N 2.211 4.872 1.026", "Ti 5.304 7.962 0.957", "N 7.283 8.007 1.033", "Zn 5.343 1.679 0.949", "N 7.519 1.576 0.921", "Al 5.340 4.720 0.924", "N 7.315 4.749 0.929", "Ti 2.754 9.584 1.894", "N -0.231 9.432 1.950", "Zn 2.889 3.251 1.920", "N -0.272 3.291 1.934", "Al 2.848 6.340 1.846", "N -0.334 6.379 1.749", "Al 8.003 9.649 1.843", "N 4.722 9.524 1.897", "Al 7.942 3.147 1.872", "N 4.835 3.276 1.839", "Ti 7.898 6.304 1.847", "N 4.824 6.345 1.842"]}, "run_times": ["r²SCAN+rVV10 relaxation of the unit cell, with starts or steps proposed by the learned potential PET-MAD, and its Berry phases (4 atoms): 26 s on 8 vCPUs (AMD EPYC).", "r²SCAN+rVV10 relaxations and elastic bands of a clean wall in the DFT code, with starts or steps proposed by the learned potential PET-MAD (36 atoms): 259 s on 8 vCPUs (AMD EPYC).", "r²SCAN+rVV10 single points, with a search for lower electronic states (36 atoms): 39 s on 8 vCPUs (AMD EPYC).", "r²SCAN+rVV10 relaxations of the alloy's two single domains, in the DFT code, with starts or steps proposed by the learned potential PET-MAD (216 atoms): 415 s on 16 vCPUs (AMD EPYC).", "r²SCAN+rVV10 relaxations of the alloy with the wall at one place, in the DFT code, with starts or steps proposed by the learned potential PET-MAD, 5 runs (216 atoms): 306 to 1,894 s each on 16 vCPUs (AMD EPYC, Intel Xeon).", "r²SCAN+rVV10 elastic bands of one step of the wall, in the DFT code, with starts or steps proposed by the learned potential PET-MAD, 3 runs (216 atoms): 2,910 to 4,441 s each on 16 vCPUs (AMD EPYC, Intel Xeon).", "r²SCAN+rVV10 single points, with a search for lower electronic states (216 atoms): 1,762 s on 16 vCPUs (AMD EPYC).", "r²SCAN relaxation of the unit cell, with starts or steps proposed by the learned potential PET-MAD, and its Berry phases (4 atoms): 22 s on 8 vCPUs (AMD EPYC).", "r²SCAN single points, with a search for lower electronic states (216 atoms): 1,386 s on 16 vCPUs (AMD EPYC).", "PBEsol relaxation of the unit cell, with starts or steps proposed by the learned potential PET-MAD, and its Berry phases (4 atoms): 20 s on 8 vCPUs (AMD EPYC).", "PBEsol single points, with a search for lower electronic states (216 atoms): 387 s on 16 vCPUs (AMD EPYC).", "LDA relaxation of the unit cell, with starts or steps proposed by the learned potential PET-MAD, and its Berry phases (4 atoms): 17 s on 8 vCPUs (AMD EPYC).", "LDA single points, with a search for lower electronic states (216 atoms): 293 s on 16 vCPUs (AMD EPYC).", "HSE06 relaxation of the unit cell, with starts or steps proposed by the learned potential PET-MAD (4 atoms): 19 s on 8 vCPUs (AMD EPYC).", "HSE06 single points, with a search for lower electronic states (216 atoms): 11,517 s on 16 vCPUs (AMD EPYC)."]}